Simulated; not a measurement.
{"formula": "Y2Co12P7", "space_group": "P-6", "property": "orbital make-up of the electronic states", "method": {"name": "r²SCAN, with Löwdin's projections of the states", "program": "our DFT code", "known_error": "In our tests on 61 crystals, our DFT code and VASP agreed within 0.05 eV on a centre and 1 point on a share nine times in ten, but another choice of orbitals often changes a share by 10 to 60% of itself, and typically moves a centre by 0.1 eV, or by 0.3 for an early metal's d and 0.7 for a metal's p."}, "notes": ["Our DFT code projects the states on free atoms' orbitals, made orthogonal by Löwdin's method, and our own script averages over energy, so counts and shares are approximate.", "A shell's centre is the mean energy of the middle 80% of its filled states, over all its element's atoms, and its marks are the means around their 10% and 90% points. Its count includes its share of the bonds, so a formally empty shell has one too.", "Energies are from the Fermi level, and states are counted down to −12 eV, or −17 for Y 4d and P 3p. A shell may have gaps between its marks, so its centre is a mean and needn't be a level. Weight in a distant band can pull a mark far out, and the centre too.", "Densities of states are of both spins, and are converged to about 5%, except beside narrow peaks and in dips. Those at the Fermi level are averaged over about 0.1 eV, so beside a steep edge they take in its tail.", "The rest of the states lies in shells that aren't named, such as most elements' outer s, or in no orbital, as between the atoms. Most metals' empty p shells aren't projected on, so their neighbours' counts and shares take in part of that weight.", "The d shell of Y is wide enough to take in part of the neighbours' states, so its weight in the filled states and at the Fermi level can be too high.", "The remaining notes are on the crystal's structure and ground state.", "r²SCAN can give a metal moments that are too large, or that the real one lacks, and can choose the wrong order."], "structure": {"cell": {"a": 8.904, "c": 3.633}, "sites": [["Y", "1a", 0, 0, 0], ["Y", "1d", "1/3", "2/3", 0.5], ["Co", "3j", 0.0943, 0.393, 0], ["Co", "3j", 0.3933, 0.2144, 0], ["Co", "3k", 0.05, 0.7652, 0.5], ["Co", "3k", 0.5474, 0.1214, 0.5], ["P", "1e", "2/3", "1/3", 0], ["P", "3j", 0.0779, 0.6346, 0], ["P", "3k", 0.2632, 0.0421, 0.5]], "relaxed_in": "r²SCAN", "starting_structure": "a calculated one from the Materials Cloud three-dimensional crystals database, as copied in the data set Massive Atomic Diversity"}, "values": {"filled_shells": {"Y 4d": {"electrons_per_atom": 2.5, "centre_eV": -3.62, "lower_mark_eV": null, "upper_mark_eV": -0.7}, "Co 3d": {"electrons_per_atom": 7.9, "centre_eV": -2.39, "lower_mark_eV": -4.9, "upper_mark_eV": -0.9}, "P 3p": {"electrons_per_atom": 3.7, "centre_eV": -5.49, "lower_mark_eV": -7.4, "upper_mark_eV": -2.7}}, "states_at_the_fermi_level_per_eV_per_atom": 0.33, "mean_states_per_eV_per_atom_in_ranges_from_the_fermi_level": {"−1.5 to 0 eV": 0.96, "−0.3 to 0 eV": 0.28, "0 to 0.3 eV": 0.45, "0 to 1.5 eV": 0.57}, "shares_at_the_fermi_level_percent": {"Co 3d": 66, "P 3p": 18, "Y 4d": 9, "the rest": 6}, "states_at_the_fermi_level_per_eV_per_atom_of_its_element": {"Y 4d": 0.31, "Co 3d": 0.38, "P 3p": 0.18}}, "ground_state": {"method": "r²SCAN", "program": "our DFT code", "energy_above_hull_meV_per_atom": 0, "magnetic_order": "ferromagnetic"}, "notes_on_the_results": {"notes": ["Part of Y 4d lies far down, among the s bands, which pull its lower mark down to −10.3 eV, so that isn't given as a value.", "Within 1.5 eV of the Fermi level the density of states, per eV and atom and averaged over about 0.1 eV, is highest (1.87) at −1.45 eV. Within 1.5 eV of the Fermi level it is lowest (0.25) at −0.15 eV."]}, "run_times": {"this_property": ["Our DFT code, r²SCAN single point with density of states (21 atoms, 250 k-points, 1,458-point k-mesh for the density of states, spin-polarised): 3.1 min on 16 vCPUs (AMD EPYC)."]}}